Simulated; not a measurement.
{"formula": "YS", "space_group": "Fm-3m", "property": "surface energy and work function", "of": {"face": "(1 1 0)", "termination": "YS, with YS at 1.95 Å beneath it as cut"}, "method": {"name": "r²SCAN on a slab", "program": "dft", "known_error": "In our r²SCAN tests, work functions were 0.2 eV too low on average and up to 0.7 (37 faces of 16 crystals), and five elements' mean surface energies within 21% of measurement; compounds' are untested."}, "notes": ["The surface stress is rough: in our test on one face of a metal, it went from 0.8 to 1.9 N/m with the mesh and the thickness.", "The cut breaks 18.5 Y–S (2.76 Å) bonds per nm², for the two new faces together.", "The slab is bare and stoichiometric. A learned potential (PET-OMat) chose its cut and starting positions, from which r²SCAN relaxed it. A reconstruction may have been missed, and no other thickness was tried."], "structure": {"cell": {"a": 5.526}, "sites": [["Y", "4a", 0, 0, 0], ["S", "4b", 0.5, 0.5, 0.5]], "relaxed_in": "r²SCAN", "starting_structure": "a measured one from the Crystallography Open Database", "slab": {"atoms": 16, "thickness_A": 15.6, "surface_cell": {"a": 3.91, "b": 5.53, "gamma": 90.0}}}, "values": {"surface_energy_J_per_m2": 1.15, "work_function_eV": 2.68, "tensile_surface_stress_averaged_over_directions_N_per_m": 1.2, "outer_atoms_move_out_from_slab_middle_A": {"Y": -0.19, "S": 0.07}}, "ground_state": {"method": "r²SCAN", "program": "dft", "energy_above_hull_meV_per_atom": 0, "magnetic_order": "none"}, "notes_on_the_results": {"notes": ["Another cut of this face gives 1.03 J/m²."]}, "run_times": {"this_property": ["The learned potential PET-OMat, first guess at the structure, which DFT may not use (2 atoms): 7 s on 4 vCPUs (AMD EPYC).", "The learned potential PET-OMat, screening and relaxations of candidate slabs, 3 runs (at most 112 atoms): from 18 s (1 face) to 42 s (7 faces) on 16 vCPUs, summing to 88 s.", "r²SCAN relaxation in a fixed cell, 5 runs (cell with vacuum, 5 steps): from 8 s (12 atoms, 100 k-points) to 53 s (32 atoms, 35 k-points) on 16 vCPUs, summing to 1.8 min.", "r²SCAN single point, 7 runs: from 16 s (2 atoms, 4,116 k-points) to 54 s (4 atoms, 2,380 k-points) on 4 vCPUs (AMD EPYC), summing to 3.6 min.", "r²SCAN single point, 3 runs (cell with vacuum): from 24 s (20 atoms, 112 k-points) to 68 s (32 atoms, 70 k-points) on 16 vCPUs (AMD EPYC), summing to 1.9 min.", "Together these used 98 vCPU-minutes.", "These runs were for 5 cuts of its faces together."]}}